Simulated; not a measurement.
{"formula": "Pd4Si", "space_group": "Cmmm", "property": "plasma frequency and Fermi velocity", "method": {"name": "r²SCAN", "program": "The DFT code and BoltzTraP2 26.3.1", "known_error": "In our tests on 28 metals, its plasma frequencies missed the measured ones by 13% in the median and were mostly too high, most of all in the magnets Fe and FeSn, at 1.7 and 2.6 times the measured."}, "notes": ["BoltzTraP2 interpolated the bands from 440 irreducible k-points. The sums over the Fermi surface are at 300 K, without spin–orbit coupling. The plasma frequency is Drude's, unscreened. All electrons are taken to have one mean free path λ, which isn't calculated. Correlations that make electrons heavier are left out."], "structure": {"cell": {"a": 3.986, "b": 9.819, "c": 3.871}, "sites": [["Pd", "4i", 0, 0.3569, 0], ["Pd", "4j", 0, 0.1452, 0.5], ["Si", "2a", 0, 0, 0]], "relaxed_in": "r²SCAN", "starting_structure": "a calculated one from the Alexandria database"}, "values": {"plasma_frequency_eV": 5.38, "rms_fermi_velocity_1e5_m_per_s": 6.85, "resistivity_times_mean_free_path_1e-16_ohm_m2": 12.1, "lowest_plasma_frequency_eV": 4.62, "highest_plasma_frequency_eV": 6.08, "resistivity_times_mean_free_path_along_best_axis_1e-16_ohm_m2": 10.0, "resistivity_times_mean_free_path_along_worst_axis_1e-16_ohm_m2": 16.7}, "ground_state": {"method": "r²SCAN", "program": "dft", "energy_above_hull_meV_per_atom": 20, "magnetic_order": "none"}, "notes_on_the_results": {"notes": ["The plasma frequency is 6.08 eV along a, 5.34 along b and 4.62 along c, with a root mean square of 5.38.", "The resistivity times λ is 10.0 × 10⁻¹⁶ Ω m² along a, 11.3 along b and 16.7 along c, with a harmonic mean of 12.1."]}, "run_times": {"this_property": ["r²SCAN single point with band energies, 3 runs (5 atoms, 560 k-points): from 10 s (bands at 168 k-points) to 13 s (bands at 320 k-points) on 4 vCPUs (AMD EPYC), summing to 35 s.", "BoltzTraP2, band interpolation and Boltzmann transport, 2 runs (5 atoms, 4 bands): 10 s (168 irreducible k-points) and 10 s (440 irreducible k-points) on 4 vCPUs (Intel Xeon).", "Together these used 3.7 vCPU-minutes."]}}